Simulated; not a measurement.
{"step": "Cu(hfac)(vtms)* + O* → Cu(vtms)* + CF3C(O)2CHC(CF3)O*", "abbreviations": {"vtms": "vinyltrimethylsilane, SiC5H12", "hfac": "hexafluoroacetylacetonate, C5HO2F6"}, "face": "Cu(111)", "about": "Part of a network of reactions for the thermal atomic layer deposition of Cu on itself. The slab was cut from the crystal at rev-vdW-DF2's lattice (a = 3.608 Å), and is 6.2 Å thick, with its lowest 50% of atoms held. In rev-vdW-DF2's tests of this slab with Cl, CO and an adatom, a finer k-mesh than the energies' moved an energy of adsorption by up to 0.02 eV (1.4%), a wider cell (where the site was the same) by 0.03 eV (2.2%), and more held layers by 0.04 eV (3.0%), where the percentages are of those energies' mean size.", "method": "Plane-wave PAW DFT in our DFT code. rev-vdW-DF2 made the structures and vibrations, from starts that learned potentials proposed, and r²SCAN+rVV10, optB88-vdW and RPBE are single points on those structures. optB88-vdW is close kin to rev-vdW-DF2, so their agreement shows little, and RPBE has no dispersion, so it binds large fragments too weakly. A star marks what is adsorbed. Each fragment is alone in its cell on a clean face, where a film that grows is crowded and rough. Energies are electronic, with no zero-point energy unless they say so. The slab is Cu100, with its lowest 50 atoms held, in a cell of 1.41 nm² by 25 Å, with a dipole correction. Its k-mesh is 2×2 shifted for structures and 3×3 shifted for energies, which are extrapolated from a Gaussian smearing of 0.2 eV. Each energy had a search for lower electronic states. rev-vdW-DF2's also tested for a magnet, and the other methods have spin only where it found one. Wavenumbers are with the slab held still, so by the reduced mass the stretch of a bond to one of its atoms is too low, by up to about half where that atom is much the lighter. Reactants and products are each at their lowest found, and apart, from runs that aren't among those timed here. For a metal complex that any cycle doses, a whole silane, H2, O2, O3 and N2O, that is only among the forms in which it lands from the gas. Atoms count as bonded within 1.22 times the sum of their covalent radii plus 0.1 Å, and hollows of different stacking aren't told apart.", "search": "The learned potential PET-MAD began 64 scans, and refined the lowest. Another learned potential climbed from 32 copies of the lowest tops. DFT tried 4 of the lowest paths, and a lower one may exist. Moves between sites and conformers are taken to be faster than the step. One calculator jumped between all these structures, which is the likely cause of any warning on its trajectory's energy.", "known_errors": ["Against 15 barriers of small molecules on Ru, Rh, Ir and NiAl, derived from measurements (three are those of functionals that match molecular beams, one of them RPBE), the mean absolute error was 0.41 eV (46% of the mean size) in rev-vdW-DF2, 0.50 (55%) in r²SCAN+rVV10, 0.35 (39%) in optB88-vdW and 0.16 (18%) in RPBE. On average rev-vdW-DF2 put the 7 from the gas 0.56 eV (77%) too low, the 5 splittings on the surface 0.29 eV (31%) too low and the 3 recombinations 0.28 eV (22%) too high. In rev-vdW-DF2, 29 differences between them of over 0.2 eV (0.87 on average) were 58% off, and 86% had the right sign. So rev-vdW-DF2 missed our pass mark (0.2 eV and 25%, with differences under 50% off and 85% right in sign). RPBE met it. Trends between faces are barely tested. No measured case had a halogen, a precursor or a large ligand, or was on Mo or a silicide.", "In all 26 whole reactions that were checked against tabulated enthalpies (of metal halides, carbonyls and RuO₄), all four methods put the way from the gaseous precursor to the film too far uphill, by a mean 1.6 to 1.9 eV a molecule (47% to 57% of the mean size). Their spread doesn't show this error, and how it's shared among the steps is unknown.", "A random 162 steps were searched again on PET-MAD alone, about three times as hard and from another seed. In rev-vdW-DF2 its top was over 0.1 eV lower (about 14% of a typical barrier) in 24, and that much higher in 11. Only 10 of the lower ones were converged saddles that lead to the products, and those were at most 0.5 eV lower.", "As a test of the program alone, VASP made r²SCAN+rVV10 single points on the same structures for 1099 steps of smaller fragments without spin. Its barriers differed from our DFT code's by a mean 0.004 eV (0.6% of their mean size), and by at most 0.03."], "outcome": "On the lowest proposed path DFT couldn't converge this step's saddle, so the barrier is only an estimate, which may be too high or too low. The top is no stationary point: DFT relaxed it with its reacting coordinates held where PET-MAD's path was highest, and with springs on any other bond within the adsorbate that was about to part. Its distances from the slab were held too, as a first relaxation slid away from that point or was otherwise unsound. ", "reaction_energy_eV": {"rev-vdW-DF2": 0.2, "r²SCAN+rVV10": -0.03, "optB88-vdW": 0.33, "RPBE": 0.4, "range": "0.43 eV, 179% of their mean size (0.36 eV without RPBE)", "signs": "too near zero to tell"}, "in_rev-vdW-DF2": {"apart": {"Cu(hfac)(vtms)*": "Cu to 3 Cu", "O*": "O to 3 Cu", "Cu(vtms)*": "Cu to 3 Cu", "CF3C(O)2CHC(CF3)O*": "O to 3 Cu; O to 2 Cu (×2)"}, "at_the_top": {"bonds_to_the_slab_Å": {"Cu1–Cu(s)": [2.36, 2.4, 2.41], "O25–Cu(s)": [2.03], "O34–Cu(s)": [1.86, 1.88, 1.89]}, "own_bonds_Å": {"Cu1–C2": 2.12, "Cu1–C5": 2.04, "C2–C5": 1.38, "C5–Si7": 1.9, "Si7–C8": 1.87, "Si7–C12": 1.89, "Si7–C16": 1.87, "O20–C21": 1.25, "C21–C22": 1.43, "C22–C24": 1.4, "C24–O25": 1.28, "C24–C26": 1.55, "C26–F27": 1.35, "C26–F28": 1.36, "C26–F29": 1.36, "C21–C30": 1.55, "C30–F31": 1.37, "C30–F32": 1.34, "C30–F33": 1.35}, "bader_charge_e": -1.45, "bader_charges_e": {"Cu1": 0.34, "C2": -0.1, "C5": -0.73, "Si7": 2.79, "C8": -0.71, "C12": -0.72, "C16": -0.71, "O20": -1.13, "C21": 0.93, "C22": -0.07, "C24": 0.77, "O25": -1.12, "C26": 1.71, "F27": -0.62, "F28": -0.65, "F29": -0.65, "C30": 1.75, "F31": -0.63, "F32": -0.63, "F33": -0.63, "O34": -0.96}, "work_function_eV": {"clean": 5.04, "with_it": 4.71}, "d_band_centre_of_the_bonded_atoms_when_clean_eV": -2.45, "largest_move_of_a_slab_atom_Å": 0.16, "wavenumbers_cm-1": "41i 18i 10i 25 31 35 45 62 62 67 70 73 75 89 95 104 119 140 157 177 182 184 194 198 209 216 224 228 229 254 294 305 309 328 341 379 405 407 411 427 450 482 501 546 554 555 582 626 641 658 668 671 694 704 723 742 754 773 792 830 836 844 907 941 970 1000 1030 1047 1071 1090 1112 1144 1187 1207 1235 1242 1248 1250 1351 1371 1390 1404 1409 1413 1418 1426 1470 1502 1567 2874 2933 2935 2955 2984 2991 3001 3007 3013 3015 3018 3102 3113"}}, "notes": ["Whatever has over nine atoms other than H is in a wider cell than the rest. Each energy is taken against its own cell's clean slab."], "run_times": ["a search for a fragment's poses with the learned potential PET-MAD (133 atoms): 3,437 s on 16 vCPUs (AMD EPYC).", "a search for a step's saddles with the learned potential PET-MAD (134 atoms): 8,664 s on 16 vCPUs (Intel Xeon).", "rev-vdW-DF2 search for a saddle and its ends in our DFT code, with the learned potential PET-MAD choosing the steps (134 atoms): 13,351 s on 16 vCPUs (AMD EPYC).", "rev-vdW-DF2 relaxation of a slab in our DFT code (100 atoms): 52 s on 16 vCPUs (AMD EPYC).", "rev-vdW-DF2 single point on a slab in our DFT code, with a search for lower electronic states, 2 runs (100 atoms): 39 to 812 s each on 16 vCPUs (AMD EPYC, Intel Xeon).", "r²SCAN+rVV10 single point on a slab in our DFT code, with a search for lower electronic states, 2 runs (100 to 134 atoms): 264 to 301 s each on 16 vCPUs (AMD EPYC).", "optB88-vdW single point on a slab in our DFT code, with a search for lower electronic states, 2 runs (100 to 134 atoms): 155 to 194 s each on 16 vCPUs (AMD EPYC, Intel Xeon).", "RPBE single point on a slab in our DFT code, with a search for lower electronic states, 2 runs (100 to 134 atoms): 118 to 215 s each on 16 vCPUs (Intel Xeon).", "searches for saddles and their ends with a learned potential, and not DFT (134 atoms): 36 s on one shared H100.", "rev-vdW-DF2 relaxation of a held top in our DFT code, with the learned potential PET-MAD choosing the steps (134 atoms): 243 s on 16 vCPUs (Intel Xeon).", "a run of our DFT code that needed more memory (134 atoms): 820 s on 16 vCPUs (AMD EPYC).", "rev-vdW-DF2 single point on a slab in our DFT code, with a search for lower electronic states (134 atoms): 687 s on 32 vCPUs (Intel Xeon).", "rev-vdW-DF2 force constants of an adsorbate by finite differences in our DFT code, 6 runs (134 atoms): 1,132 to 5,334 s each on 16 vCPUs (AMD EPYC, Intel Xeon)."]}